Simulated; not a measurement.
{"formula": "LiMgAlH6", "space_group": "P321", "property": "Raman spectrum", "method": {"name": "harmonic modes at Γ, from force constants, Born charges and Raman tensors by perturbation theory in r²SCAN, with Placzek's formula for a powder's areas at 532 nm and 300 K, off resonance", "program": "The DFT code, with our own scripts for the modes, their symmetries and their areas", "known_error": "In our tests on 40 insulators, half of 110 measured Raman lines were met within 1.4%, and nine in ten within 7%; the line of largest area was the one that is measured strongest in 8 of 10 crystals (whose spectra we took from memory), and no efficiency was set against a measured one."}, "notes": ["Strongest means of largest area. Widths aren't calculated, and a narrow line may stand taller.", "Only a few kinds of bond are examined in naming a mode's motion, so it may also stretch others.", "Polar modes are given at their transverse frequencies, with only the Raman area that is scattered within about 15 cm⁻¹ of those. Their longitudinal and oblique waves scatter at other frequencies, and are left out of the lines, the total and the shares.", "Stability away from Γ wasn't calculated.", "The remaining notes are on the crystal's structure and ground state.", "The gap in r²SCAN is typically 20 to 30% too narrow, by our tests."], "caution": "Some of these results are doubtful; see the notes after them.", "structure": {"cell": {"a": 7.949, "c": 4.348}, "sites": [["Li", "3e", 0.2955, 0, 0], ["Mg", "3f", 0.6374, 0, 0.5], ["Al", "1b", 0, 0, 0.5], ["Al", "2d", "1/3", "2/3", 0.0034], ["H", "6g", 0.0941, 0.8852, 0.2812], ["H", "6g", 0.127, 0.5461, 0.2294], ["H", "6g", 0.2222, 0.7625, 0.7789]], "relaxed_in": "r²SCAN", "starting_structure": "a calculated one from the Materials Project"}, "values": {"lines_allowed_by_symmetry": 38, "strongest_line_cm-1": 1121, "strongest_line_percent_of_area": 24, "strongest_line_efficiency_1e-9_per_cm_per_sr": 150, "total_efficiency_1e-9_per_cm_per_sr": 650, "lines": [{"frequency_cm-1": 167, "symmetry": "E", "area_percent_of_strongest": "<1", "kinetic_energy_and_motion": "Mg 67%, Al 30%"}, {"frequency_cm-1": 196, "symmetry": "E", "area_percent_of_strongest": 2, "kinetic_energy_and_motion": "Al 36%, Mg 31%, Li 28%"}, {"frequency_cm-1": 197, "symmetry": "A1", "area_percent_of_strongest": 5, "kinetic_energy_and_motion": "Al 79%; shifts AlH₆ groups"}, {"frequency_cm-1": 209, "symmetry": "E", "area_percent_of_strongest": "<1", "kinetic_energy_and_motion": "Mg 66%, Al 24%"}, {"frequency_cm-1": 220, "symmetry": "A1", "area_percent_of_strongest": 2, "kinetic_energy_and_motion": "Mg 63%, Li 26%"}, {"frequency_cm-1": 262, "symmetry": "E", "area_percent_of_strongest": "<1", "kinetic_energy_and_motion": "Mg 44%, Al 36%"}, {"frequency_cm-1": 283, "symmetry": "E", "area_percent_of_strongest": 2, "kinetic_energy_and_motion": "Li 88%"}, {"frequency_cm-1": 329, "symmetry": "E", "area_percent_of_strongest": 1, "kinetic_energy_and_motion": "Al 38%, Li 33%, Mg 23%"}, {"frequency_cm-1": 345, "symmetry": "E", "area_percent_of_strongest": 1, "kinetic_energy_and_motion": "Al 39%, Li 35%, Mg 18%"}, {"frequency_cm-1": 355, "symmetry": "A1", "area_percent_of_strongest": "<1", "kinetic_energy_and_motion": "Li 72%, Mg 25%"}, {"frequency_cm-1": 379, "symmetry": "E", "area_percent_of_strongest": 2, "kinetic_energy_and_motion": "Li 74%, Al 19%"}, {"frequency_cm-1": 522, "symmetry": "E", "area_percent_of_strongest": 7, "kinetic_energy_and_motion": "H 92%; turns AlH₆ groups"}, {"frequency_cm-1": 572, "symmetry": "E", "area_percent_of_strongest": 2, "kinetic_energy_and_motion": "H 96%; turns AlH₆ groups"}, {"frequency_cm-1": 601, "symmetry": "E", "area_percent_of_strongest": 7, "kinetic_energy_and_motion": "H 95%; turns AlH₆ groups"}, {"frequency_cm-1": 601, "symmetry": "A1", "area_percent_of_strongest": "<1", "kinetic_energy_and_motion": "H 87%; turns AlH₆ groups"}, {"frequency_cm-1": 736, "symmetry": "E", "area_percent_of_strongest": 1, "kinetic_energy_and_motion": "H 95%; bends AlH₆ groups"}, {"frequency_cm-1": 769, "symmetry": "E", "area_percent_of_strongest": 3, "kinetic_energy_and_motion": "H 98%; bends AlH₆ groups"}, {"frequency_cm-1": 789, "symmetry": "A1", "area_percent_of_strongest": 21, "kinetic_energy_and_motion": "H 99%; bends AlH₆ groups"}, {"frequency_cm-1": 826, "symmetry": "E", "area_percent_of_strongest": 3, "kinetic_energy_and_motion": "H 98%; bends AlH₆ groups"}, {"frequency_cm-1": 880, "symmetry": "A1", "area_percent_of_strongest": 1, "kinetic_energy_and_motion": "H 98%; bends AlH₆ groups"}, {"frequency_cm-1": 905, "symmetry": "A1", "area_percent_of_strongest": 26, "kinetic_energy_and_motion": "H 99%; bends AlH₆ groups"}, {"frequency_cm-1": 974, "symmetry": "E", "area_percent_of_strongest": 3, "kinetic_energy_and_motion": "H 97%; bends AlH₆ groups"}, {"frequency_cm-1": 1019, "symmetry": "E", "area_percent_of_strongest": 3, "kinetic_energy_and_motion": "H 99%; bends AlH₆ groups"}, {"frequency_cm-1": 1062, "symmetry": "E", "area_percent_of_strongest": 2, "kinetic_energy_and_motion": "H 98%; bends AlH₆ groups"}, {"frequency_cm-1": 1064, "symmetry": "E", "area_percent_of_strongest": "<1", "kinetic_energy_and_motion": "H 97%; bends AlH₆ groups"}, {"frequency_cm-1": 1121, "symmetry": "A1", "area_percent_of_strongest": 100, "kinetic_energy_and_motion": "H 100%; bends AlH₆ groups"}, {"frequency_cm-1": 1158, "symmetry": "E", "area_percent_of_strongest": 5, "kinetic_energy_and_motion": "H 97%; bends AlH₆ groups"}, {"frequency_cm-1": 1210, "symmetry": "E", "area_percent_of_strongest": "<1", "kinetic_energy_and_motion": "H 98%; bends AlH₆ groups"}, {"frequency_cm-1": 1315, "symmetry": "A1", "area_percent_of_strongest": 6, "kinetic_energy_and_motion": "H 99%; bends AlH₆ groups"}, {"frequency_cm-1": 1361, "symmetry": "E", "area_percent_of_strongest": 20, "kinetic_energy_and_motion": "H 99%; stretches Al–H antisymmetrically"}, {"frequency_cm-1": 1373, "symmetry": "E", "area_percent_of_strongest": 38, "kinetic_energy_and_motion": "H 100%; stretches Al–H antisymmetrically"}, {"frequency_cm-1": 1445, "symmetry": "E", "area_percent_of_strongest": 15, "kinetic_energy_and_motion": "H 99%; stretches Al–H antisymmetrically"}, {"frequency_cm-1": 1458, "symmetry": "A1", "area_percent_of_strongest": 5, "kinetic_energy_and_motion": "H 98%; stretches Al–H antisymmetrically"}, {"frequency_cm-1": 1515, "symmetry": "E", "area_percent_of_strongest": "<1", "kinetic_energy_and_motion": "H 99%; stretches Al–H antisymmetrically"}, {"frequency_cm-1": 1543, "symmetry": "E", "area_percent_of_strongest": 2, "kinetic_energy_and_motion": "H 98%; stretches Al–H antisymmetrically"}, {"frequency_cm-1": 1591, "symmetry": "E", "area_percent_of_strongest": "<1", "kinetic_energy_and_motion": "H 98%; stretches Al–H antisymmetrically"}, {"frequency_cm-1": 1666, "symmetry": "A1", "area_percent_of_strongest": 81, "kinetic_energy_and_motion": "H 100%; stretches Al–H symmetrically"}, {"frequency_cm-1": 1720, "symmetry": "A1", "area_percent_of_strongest": 48, "kinetic_energy_and_motion": "H 100%; stretches Al–H symmetrically"}], "optical_modes_by_where_symmetry_allows_them": {"Raman": "12A1", "infrared": "14A2", "Raman and infrared": "26E"}, "mean_electronic_permittivity": 3.75}, "ground_state": {"method": "r²SCAN", "program": "dft", "energy_above_hull_meV_per_atom": 0, "magnetic_order": "none"}, "notes_on_the_results": {"notes": ["The line at 1666 cm⁻¹ is 81% as strong as the strongest, so a small error could make them change places.", "In the vibration at 1121 cm⁻¹, with the largest move of an atom taken as 0.1 Å, the first-order changes of length include 0.00 to +0.03 Å for Al–H (1.73 Å long), −0.10 to +0.01 Å for Li–H (1.85 to 1.99 Å long, and changing most at 1.99) and −0.02 to +0.06 Å for Mg–H (1.91 to 1.97 Å long, and changing most at 1.96).", "For the three strongest lines, the sites with at least 15% of the kinetic energy are: H2 (51%) and H3 (47%) in the A1 line at 1121 cm⁻¹; H1 (99%) in the A1 line at 1666 cm⁻¹; H2 (52%) and H3 (48%) in the A1 line at 1720 cm⁻¹. An element's sites are numbered in the structure's order."]}, "run_times": {"this_property": ["r²SCAN DFPT Γ-point phonons, permittivity and Born charges with their ground state (27 atoms, 36 k-points, further k-points of its own for the field's response): 27 s on 16 vCPUs (AMD EPYC).", "r²SCAN DFPT Raman tensors and χ⁽²⁾ with their ground state (27 atoms, 16 k-points, 112-point k-mesh for the density and further k-points of its own for the field's response): 46 s on 16 vCPUs (AMD EPYC).", "Together these used 19 vCPU-minutes."]}}